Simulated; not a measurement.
{"formula": "Mn2(CO3)3", "space_group": "P1", "property": "orbital make-up of the electronic states", "method": {"name": "r²SCAN+U (U = 1.7 eV on Mn), with Löwdin's projections of the states", "program": "our DFT code", "known_error": "In our tests on eleven compounds of Cr to Ni, VASP's U, which acts on other orbitals than our DFT code's, gave the d states 1 to 9 points more of the valence edge, in one made the lowest empty state another band's, and moved the d states' centre up by up to 0.4 eV and the anion's p down by up to 0.6 in the five where those were compared, while another choice of orbitals often changes a share by 10 to 60% of itself."}, "notes": ["Our DFT code projects the states on free atoms' orbitals, made orthogonal by Löwdin's method, and our own script averages over energy, so counts and shares are approximate.", "A shell's centre is the mean energy of the middle 80% of its filled states, over all its element's atoms, and its marks are the means around their 10% and 90% points. Its count includes its share of the bonds, so a formally empty shell has one too.", "What a shell has below the lowest energy that is counted, as in the 2s bands of N, O and F, is left out, so its count can be short.", "Energies are from the valence-band top, and states are counted down to −12 eV. A shell may have gaps between its marks, so its centre is a mean and needn't be a level. Weight in a distant band can pull a mark far out, and the centre too.", "The U lowers the filled states of the shell that it acts on and raises the empty ones, so these figures depend on its size.", "The shares of the highest filled and the lowest empty state are means over any states that are degenerate with them. Those within 0.3 eV can differ, since a flatter band nearby can outweigh that state.", "The rest of the states lies in shells that aren't named, such as most elements' outer s, or in no orbital, as between the atoms. Most metals' empty p shells aren't projected on, so their neighbours' counts and shares take in part of that weight.", "The remaining notes are on the crystal's structure and ground state.", "In our tests on oxides, the gap in r²SCAN with a U missed measured ones by 0.5 eV on average, and was about as often too wide as too narrow.", "r²SCAN+U can choose the wrong magnetic order, or give one to a crystal that really has none.", "With a U, an order of the d orbitals can distort a crystal far more than it really does."], "caution": "The crystal's structure or ground state is in some doubt; see the notes after the results.", "structure": {"cell": {"a": 7.525, "b": 7.559, "c": 7.578, "alpha": 107.67, "beta": 105.69, "gamma": 106.74}, "sites": [["Mn", "1a", 0, 0, 0], ["Mn", "1a", 0.0671, 0.3939, 0.5435], ["Mn", "1a", 0.3858, 0.5154, 0.0641], ["Mn", "1a", 0.5212, 0.0539, 0.381], ["C", "1a", 0.1697, 0.7571, 0.9546], ["C", "1a", 0.3174, 0.6796, 0.4288], ["C", "1a", 0.4305, 0.3197, 0.6812], ["C", "1a", 0.6784, 0.4182, 0.3228], ["C", "1a", 0.7701, 0.9373, 0.1558], ["C", "1a", 0.9338, 0.1368, 0.7487], ["O", "1a", 0.0515, 0.7904, 0.8247], ["O", "1a", 0.1127, 0.2084, 0.8951], ["O", "1a", 0.2096, 0.5993, 0.893], ["O", "1a", 0.2367, 0.8795, 0.1389], ["O", "1a", 0.2548, 0.2682, 0.5489], ["O", "1a", 0.257, 0.6319, 0.5565], ["O", "1a", 0.2643, 0.5392, 0.2539], ["O", "1a", 0.4268, 0.8648, 0.4865], ["O", "1a", 0.4892, 0.4264, 0.8682], ["O", "1a", 0.5427, 0.237, 0.2569], ["O", "1a", 0.5576, 0.2624, 0.6257], ["O", "1a", 0.6223, 0.8861, 0.206], ["O", "1a", 0.6282, 0.543, 0.2613], ["O", "1a", 0.7949, 0.0005, 0.7518], ["O", "1a", 0.8081, 0.8028, 0.0397], ["O", "1a", 0.8581, 0.48, 0.4446], ["O", "1a", 0.8927, 0.1227, 0.2063], ["O", "1a", 0.8987, 0.1986, 0.6071]], "relaxed_in": "r²SCAN+U (U = 1.7 eV on Mn)", "starting_structure": "a calculated one from the Alexandria database"}, "values": {"filled_shells": {"Mn 3d": {"electrons_per_atom": 4.9, "centre_eV": -3.87, "lower_mark_eV": -7.0, "upper_mark_eV": -1.6}, "C 2p": {"electrons_per_atom": 1.4, "centre_eV": -6.79, "lower_mark_eV": -8.0, "upper_mark_eV": -5.2}, "O 2p": {"electrons_per_atom": 4.8, "centre_eV": -4.14, "lower_mark_eV": -8.4, "upper_mark_eV": -1.4}}, "shares_within_0.3_eV_of_the_valence_band_top_percent": {"O 2p": 65, "Mn 3d": 31, "C 2p": 1, "the rest": 3}, "shares_within_0.3_eV_of_the_conduction_band_bottom_percent": {"Mn 3d": 55, "O 2p": 36, "C 2p": 1, "the rest": 8}, "shares_of_the_highest_filled_state_percent": {"O 2p": 66, "Mn 3d": 30, "C 2p": 1, "the rest": 3}, "shares_of_the_lowest_empty_state_percent": {"Mn 3d": 58, "O 2p": 32, "C 2p": 2, "the rest": 8}}, "ground_state": {"method": "r²SCAN+U", "program": "our DFT code", "energy_above_hull_meV_per_atom": 70, "magnetic_order": "antiferromagnetic"}, "notes_on_the_results": {"notes": ["The remaining notes are on the crystal's structure and ground state.", "The crystal's relaxation began in space group R3 with 28 atoms in the primitive cell, and didn't keep that symmetry.", "The electrons with a U may settle in several states, and this is the lowest that a search found in this cell."]}, "run_times": {"this_property": ["Our DFT code, r²SCAN+U single point with density of states (56 atoms, 48 k-points, 280-point k-mesh for the density of states, spin-polarised): 15 min on 16 vCPUs (Intel Xeon)."]}}